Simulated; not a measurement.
{"formula": "PrFe4P12", "space_group": "Im-3", "property": "the elastic constants, and the bulk, shear and Young's moduli", "method": {"name": "small strains, starting from the crystal as relaxed in PBE+D3", "program": "our DFT code", "run_in": "PBE+D3", "as_run": ["Our DFT code strained the relaxed crystal, in PBE+D3."], "in_general": "The cell is strained slightly along each independent direction, its atoms are relaxed, and the elastic constants are read from the stresses, in the ground state's own method and magnetic order. The moduli are Hill's means for a dense polycrystal at 0 K. They say how a perfect crystal gives at first, and nothing of when it yields or breaks. Our DFT code, VASP or ABINIT gives the forces and stresses, and our own scripts fit the constants to them. Outside our DFT code they also relax the atoms, and they correct VASP's stress for its cutoff.", "caveats": ["Our PAW files hold the 4f electrons of Pr in the core, as those of a trivalent ion, so its 4f moments and levels are left out unless a method treats that shell by name."]}, "notes": ["Our DFT code strained the relaxed crystal, in PBE+D3."], "values": {"bulk_modulus_in_GPa": 171, "shear_modulus_in_GPa": 126, "Young's_modulus_in_GPa": 304}, "structure": {"cell": {"a": 7.733}, "sites": [["Pr", "2a", 0, 0, 0], ["Fe", "8c", 0.25, 0.25, 0.25], ["P", "24g", 0, 0.1521, 0.3534]], "relaxed_in": "PBE+D3", "starting_structure": "a measured one from the Crystallography Open Database"}, "notes_on_the_results": {"notes": ["Elastic constants in GPa (atoms relaxed under strains of about 2%): C₁₁ = 352, C₁₂ = 80.6, C₄₄ = 120.", "A polycrystal, by Hill's mean: bulk modulus 171 GPa, shear modulus 126 GPa, Young's modulus 304 GPa, Poisson's ratio 0.20."]}, "run_times": {"this_calculation": ["Our DFT code, PBE+D3 relaxation in a fixed cell for the elastic constants, 2 runs (17 atoms, 10×10×10 k-mesh, 5 steps): 2.3 to 3.1 min each on 16 vCPUs (Intel Xeon)."]}}